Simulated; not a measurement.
{"formula": "GeAs2O4", "space_group": "P2_1/c", "property": "relaxed structure and formation energy", "method": {"name": "r²SCAN", "program": "dft", "known_error": "On oxides and halides in our tests, it missed measured formation enthalpies by 0.07 eV per atom and volumes by 1% on average. Its competing phases and elements may have used any of our builds. Put on one zero, their energies agreed within 0.13 meV per atom in nine of ten, but about one magnetic run in fifty ended in another state."}, "notes": ["The hull is built from a list of measured and predicted phases of these elements, in the same method. Most of those were relaxed by a learned potential and then loosely by DFT, which in a few left the potential's cell as it was.", "A label such as As1 counts that element's sites, in the structure's order.", "Our list of phases has no other structure of this formula, so none was compared.", "The gap in r²SCAN is typically 20 to 30% too narrow, by our tests."], "values": {"formation_energy_eV_per_atom": -1.235, "energy_above_hull_meV_per_atom": 147, "cohesive_energy_eV_per_atom": 4.23, "band_gap_eV": 3.28, "gap_is_direct": false, "least_direct_gap_eV": 3.53, "density_g_per_cm3": 4.24, "volume_Å3_per_atom": 16.03, "magnetic_order": "none", "dimensions_of_bonding": 3, "is_polar": false, "nearest_neighbours_Å": {"As–O": 1.77, "Ge–O": 1.91}, "neighbours": {"Ge": "4 O (3 at 1.91 to 2.17 and 1 at 2.54 Å) [GeO₄, all to one side, with angles of 69 to 156°]", "As1 and As2": "3 O at 1.77 to 1.81 Å [AsO₃ trigonal pyramid]", "O1": "1 As at 1.77 Å and 2 Ge at 1.91 and 2.54 Å", "O2": "1 As at 1.79 Å and 2 Ge at 1.97 and 2.17 Å", "O3 and O4": "2 As at 1.80 to 1.81 Å (121 to 122° apart)"}, "shortest_distances_of_other_pairs_Å": {"Ge–Ge": 3.39}, "lowest_mixture_of_other_formulas": [{"formula": "As2O3", "space_group": "P2_1/c", "share_of_atoms": 0.476, "formation_energy_eV_per_atom": -1.265, "structure_is_from": "the Materials Project"}, {"formula": "GeO2", "space_group": "P4_2/mnm", "share_of_atoms": 0.429, "formation_energy_eV_per_atom": -1.818, "structure_is_from": "the Materials Project"}, {"formula": "As", "share_of_atoms": 0.095}], "energy_above_that_mixture_meV_per_atom": 147}, "structure": {"cell": {"a": 6.948, "b": 11.802, "c": 5.835, "beta": 110.27}, "sites": [["Ge", "4e", 0.0034, 0.1766, 0.4376], ["As", "4e", 0.2713, 0.5867, 0.7144], ["As", "4e", 0.3775, 0.1403, -0.0005], ["O", "4e", 0.1661, 0.703, 0.5212], ["O", "4e", 0.1737, 0.2269, 0.8097], ["O", "4e", 0.2173, 0.0172, 0.972], ["O", "4e", 0.4613, 0.1056, 0.7471]], "relaxed_in": "r²SCAN", "before_relaxation": {"source": "a guess, made by putting other elements into another crystal's structure, and relaxing or resizing it with learned potentials", "space_group": "P2_1/c", "cell": {"a": 7.019, "b": 12.01, "c": 5.972, "beta": 110.76}, "sites": [["Ge", "4e", 0.0074, 0.1795, 0.4658], ["As", "4e", 0.2726, 0.5943, 0.693], ["As", "4e", 0.376, 0.1365, 0.009], ["O", "4e", 0.1653, 0.7057, 0.4966], ["O", "4e", 0.1661, 0.2216, 0.835], ["O", "4e", 0.23, 0.0088, 0.9586], ["O", "4e", 0.4616, 0.1188, 0.76]]}}, "notes_on_the_results": {"notes": ["DFT reaches this structure both by itself and after a learned potential has taken the relaxation's first steps. No distortion of lower symmetry was looked for, except any that an order of spins or orbitals brings, so the crystal may be unstable against one.", "Through its 4 O, Ge shares edges with 2 Ge, and corners with 4 As. Through its 3 O, each As shares corners with 2 Ge and 2 As (As–O–As 121 to 122°).", "The formation energy is relative to diamond Ge, black As (not its usual form) and O₂ molecules.", "No moments survive from a start with parallel spins.", "The band gap is indirect, from the zone-boundary point k = (0.5, 0, 0) to the zone-boundary point k = (0, 0.5, 0.5). The least direct gap lies at the zone-boundary point k = (0.5, 0, 0). Here k is in the reciprocal axes of the conventional cell."]}, "run_times": {"relaxation_and_ground_state": ["The learned potential PET-MAD, first guess at the structure, which DFT may not use (28 atoms): 17 s on 4 vCPUs (AMD EPYC).", "r²SCAN single point, 3 runs (28 atoms): from 12 s (24 k-points, spin-polarised) to 14 s (80 k-points) on 16 vCPUs (AMD EPYC), summing to 38 s.", "r²SCAN relaxation, 2 runs (28 atoms): 13 s (24 k-points, 6 steps) and 13 s (12 k-points, 7 steps) on 16 vCPUs (AMD EPYC).", "r²SCAN single point with band energies, 2 runs (28 atoms, 24 k-points): 17 s (bands at 53 k-points) and 21 s (bands at 82 k-points) on 16 vCPUs (AMD EPYC).", "Together these used 28 vCPU-minutes."]}}